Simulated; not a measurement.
{"material": "amorphous SiO₂/largely crystalline HfO₂ with an oxide layer of 75% Ta and 25% Be", "family": "dipole layers between amorphous silica and largely crystalline hafnia", "design": {"dopant": "Ta", "codopant": "Be", "share": 25}, "added_cations_1e14_per_cm2": {"Be": 1.81, "Ta": 5.44}, "method": "Learned potentials made this structure. NEP89 quenched the two films, and PET-MAD relaxed them, and then, with every mass set to 25 u, melted the middle of the stack at 5000 K, held it at 3200 K for 4.5 ps, cooled it to 1400 K in 9 ps and then to 100 K, and relaxed it. r²SCAN at 500 eV (PAW, Γ point, dipole correction) then relaxed it for up to 12 steps, towards 0.12 eV/Å. Atoms tagged 0 stayed where the potentials put them, and those tagged 2 moved as one body. The undoped stacks' and crystalline oxides' values were calculated beforehand in the DFT code, with the same PAW files. A threshold shift is the vacuum step of a blank, which is the same stack with a layer of HfO₂, less this stack's.", "check_against_measurements": "This method missed its check: for six elements, differences between mean shifts were 0.32 V off, where 0.25 was allowed and predicting no change gives 0.44. That supports a large change's direction, and not its size. The other quantities are unchecked. No measured shift was compared for Be.", "limits": "There is no silicon channel, gate metal or fixed charge, and the layer was put at the interface by hand. The potentials have no explicit long-range electrostatics. PET-MAD's energies favour large dipoles more than r²SCAN's do, so it probably exaggerates differences between layers. The slab's free faces can set its gap. The melt's height is fixed by an assumed volume for each oxide, which the added thickness mostly repeats.", "note": "This is one small glass. Its step scatters from glass to glass by 0.6 to 1.2 V, depending on the layer, so only the mean of many is a prediction. A state's shares are as the DFT code divides it among the atoms, and another division would give other shares.", "zero_of_the_shifts": "The blank only adds HfO₂ to HfO₂, which should shift nothing, yet its vacuum step lies 0.26 ± 0.05 V from that of the stack with no layer, for an unknown cause. So the zero of these shifts is unsure by about that much, and those from the blank were mostly more negative than the measured ones. This layer's mean shift is negative from the blank and positive from the stack with no layer, so the calculation doesn't show which way it moves a threshold.", "threshold_shift_of_all_cells_V": {"mean": -0.051, "standard_error": 0.069, "cells": 128, "mean_from_the_stack_with_no_layer": 0.214}, "r2SCAN": {"vacuum_step_hafnia_less_silica_eV": -0.619, "slab_gap_eV": 4.06, "highest_filled_state_shares": {"O": 0.95, "Si": 0.0, "Hf": 0.05, "Ta": 0.0, "Be": 0.0}, "lowest_empty_state_shares": {"O": 0.36, "Si": 0.0, "Hf": 0.04, "Ta": 0.59, "Be": 0.0}, "threshold_shift_V": -0.874, "largest_force_left_eV_per_angstrom": 0.046, "dopants": {"Be": {"effective_coordination_number": 3.0, "oxygen_bond_angstrom": 1.556, "share_of_its_oxygens_on_Si": 0.17, "share_of_its_oxygens_on_Hf": 0.17}, "Ta": {"effective_coordination_number": 4.55, "oxygen_bond_angstrom": 1.91, "share_of_its_oxygens_on_Si": 0.13, "share_of_its_oxygens_on_Hf": 0.52}}, "Si_O_Si_bridges": 46, "oxygens_on_one_Si": 4, "O_O_bonds": 0}, "HSE06_on_that_structure": {"vacuum_step_hafnia_less_silica_eV": -0.648, "slab_gap_eV": 5.17}, "structure_from_the_learned_potentials": {"cell_angstrom": [10.5, 10.5, 29.0], "elements": "O Si Si O O Si Si O O Si O O Si O O O O O Si O O O O O O O O O Si O O Si O O O Si Si O O O Si O O O Si O O Si O O Si Si Si O Si O O O O Si O O Si Si Si O Si Si O O O O Hf Hf O Hf Hf O O O Hf Hf O O O O O O O O O O Hf O O O Hf Hf Hf O O O O O O Hf O Hf O O O O O O O O O Hf Hf Hf O O O Hf O O O Hf O O Hf Hf Hf O O Hf O O Hf O O Hf O Hf Ta O Be O O O O O O Ta Ta O O Ta Ta O O O O Be Ta O O O O", "tags": "1000101111101001001100001010101011101111000010000101110001101010001001101211121122121222121222211212211122211212112222212111111212112122221111221111111111111111111111111", "positions_angstrom": [[10.472, 10.484, 9.986], [2.773, 7.508, 6.025], [5.548, 6.995, 6.829], [3.584, 1.217, 7.77], [2.553, 1.345, 10.156], [3.217, 6.475, 8.535], [0.017, 4.917, 10.492], [3.028, 3.188, 15.894], [4.425, 10.096, 10.02], [4.683, 9.887, 11.644], [8.297, 2.506, 9.141], [2.497, 7.604, 7.624], [2.458, 1.364, 11.779], [8.548, 8.969, 5.867], [0.393, 4.509, 6.604], [0.976, 8.747, 11.774], [6.854, 7.806, 7.341], [10.115, 5.268, 8.966], [3.922, 1.025, 9.335], [4.198, 8.492, 12.345], [9.142, 8.653, 8.437], [6.147, 5.694, 6.067], [2.276, 0.732, 5.638], [8.913, 0.657, 7.404], [1.433, 4.152, 10.655], [10.33, 0.14, 5.26], [0.982, 0.833, 12.237], [8.212, 4.478, 7.311], [0.091, 10.138, 11.575], [4.796, 1.503, 5.488], [9.271, 4.057, 11.098], [2.027, 4.667, 6.557], [2.742, 6.807, 10.134], [9.0, 10.14, 12.014], [5.075, 2.101, 9.733], [0.05, 9.358, 8.858], [5.321, 3.702, 9.56], [3.642, 0.421, 12.383], [6.266, 10.178, 11.946], [2.801, 5.248, 12.817], [6.69, 4.342, 6.768], [7.545, 0.778, 5.144], [4.416, 7.71, 5.873], [2.776, 3.269, 6.148], [7.642, 0.32, 11.338], [5.593, 3.934, 7.91], [2.401, 5.958, 5.589], [9.656, 5.201, 7.419], [9.346, 6.672, 6.808], [7.733, 1.928, 11.625], [8.824, 0.057, 5.872], [2.828, 4.268, 11.509], [1.312, 7.468, 10.73], [0.796, 8.069, 9.372], [1.202, 10.078, 5.965], [2.55, 5.073, 8.045], [4.798, 6.534, 8.189], [0.303, 6.319, 11.265], [4.069, 4.389, 10.391], [6.364, 1.635, 5.901], [6.673, 4.08, 10.391], [6.475, 1.238, 7.483], [8.009, 3.17, 10.603], [3.366, 1.736, 6.254], [7.773, 1.135, 8.466], [0.888, 9.844, 7.555], [3.754, 8.252, 13.926], [8.456, 7.984, 7.133], [6.737, 3.186, 5.656], [2.863, 2.826, 12.302], [7.542, 0.121, 9.717], [1.851, 8.677, 5.372], [4.682, 3.341, 19.692], [4.693, 2.21, 23.43], [9.565, 4.478, 16.207], [8.344, 3.125, 19.826], [1.324, 8.619, 19.654], [2.942, 1.062, 23.855], [9.915, 4.651, 20.112], [0.866, 6.773, 19.089], [2.94, 10.127, 22.327], [6.445, 10.126, 22.326], [7.548, 3.104, 14.68], [4.692, 3.463, 21.849], [4.126, 9.474, 14.882], [6.444, 8.753, 23.796], [9.943, 8.752, 23.807], [8.203, 8.715, 21.844], [2.883, 2.082, 19.995], [2.94, 6.314, 23.856], [6.514, 9.954, 20.112], [4.692, 0.738, 22.04], [9.94, 4.872, 22.332], [8.192, 5.991, 22.036], [6.443, 1.061, 23.854], [3.024, 9.872, 20.237], [8.129, 8.636, 19.694], [4.692, 7.46, 23.427], [2.722, 5.757, 18.394], [1.184, 8.714, 21.844], [8.195, 3.465, 21.847], [8.202, 4.412, 18.184], [4.637, 4.966, 18.369], [6.443, 2.143, 19.912], [1.191, 0.742, 22.038], [2.939, 4.874, 22.334], [4.691, 5.988, 22.041], [1.134, 3.148, 19.742], [6.467, 4.63, 20.172], [6.444, 3.502, 23.802], [3.2, 7.419, 19.433], [8.194, 0.741, 22.035], [6.387, 7.35, 19.931], [9.954, 9.37, 20.12], [1.191, 3.463, 21.851], [2.938, 8.754, 23.795], [6.442, 6.313, 23.854], [8.194, 2.208, 23.429], [6.442, 4.875, 22.331], [6.55, 5.864, 18.508], [4.693, 8.713, 21.844], [4.614, 1.956, 18.156], [5.297, 7.561, 17.672], [6.379, 0.849, 18.372], [1.161, 4.423, 18.092], [10.033, 2.074, 20.031], [1.04, 3.89, 14.702], [8.194, 7.46, 23.427], [7.038, 1.101, 16.206], [9.938, 3.5, 23.805], [8.485, 10.242, 16.136], [3.01, 0.627, 18.57], [1.189, 7.462, 23.428], [2.859, 4.621, 20.147], [9.939, 6.309, 23.856], [9.942, 10.122, 22.329], [9.942, 1.057, 23.856], [1.19, 5.989, 22.04], [4.798, 8.584, 19.644], [0.226, 7.015, 16.672], [8.471, 6.965, 18.612], [9.961, 5.654, 18.108], [2.942, 3.503, 23.806], [1.191, 2.208, 23.433], [5.934, 7.562, 15.91], [9.928, 9.234, 15.035], [3.666, 0.423, 14.74], [7.169, 8.872, 15.463], [2.134, 0.834, 15.11], [8.268, 1.918, 18.138], [4.81, 4.372, 14.453], [6.329, 3.433, 16.897], [7.972, 9.748, 17.968], [2.945, 4.719, 14.777], [1.281, 2.211, 15.917], [2.186, 7.853, 14.194], [1.515, 1.892, 17.752], [8.276, 3.042, 16.547], [0.442, 7.674, 15.0], [4.73, 7.061, 14.498], [10.216, 6.207, 14.169], [1.651, 9.701, 18.076], [6.906, 6.105, 16.33], [10.317, 4.848, 14.903], [5.742, 2.916, 15.18], [2.796, 5.867, 16.213], [9.782, 1.709, 15.929], [4.739, 10.017, 18.211], [4.761, 1.472, 14.682]]}, "structure_after_r2SCAN": {"cell_angstrom": [10.5, 10.5, 29.0], "elements": "O Si Si O O Si Si O O Si O O Si O O O O O Si O O O O O O O O O Si O O Si O O O Si Si O O O Si O O O Si O O Si O O Si Si Si O Si O O O O Si O O Si Si Si O Si Si O O O O Hf Hf O Hf Hf O O O Hf Hf O O O O O O O O O O Hf O O O Hf Hf Hf O O O O O O Hf O Hf O O O O O O O O O Hf Hf Hf O O O Hf O O O Hf O O Hf Hf Hf O O Hf O O Hf O O Hf O Hf Ta O Be O O O O O O Ta Ta O O Ta Ta O O O O Be Ta O O O O", "tags": "1000101111101001001100001010101011101111000010000101110001101010001001101211121122121222121222211212211122211212112222212111111212112122221111221111111111111111111111111", "positions_angstrom": [[10.544, 10.456, 10.018], [2.773, 7.508, 6.025], [5.548, 6.995, 6.829], [3.584, 1.217, 7.77], [2.646, 1.201, 10.137], [3.217, 6.475, 8.535], [0.067, 4.883, 10.469], [3.72, 3.139, 15.562], [4.603, 10.061, 9.861], [4.887, 9.812, 11.459], [8.3, 2.514, 9.118], [2.497, 7.604, 7.624], [2.612, 1.259, 11.755], [8.548, 8.969, 5.867], [0.393, 4.509, 6.604], [1.039, 8.682, 11.8], [6.854, 7.806, 7.341], [10.115, 5.268, 8.966], [4.015, 0.991, 9.293], [4.504, 8.35, 12.013], [9.142, 8.653, 8.437], [6.147, 5.694, 6.067], [2.276, 0.732, 5.638], [8.913, 0.657, 7.404], [1.481, 4.11, 10.657], [10.33, 0.14, 5.26], [1.139, 0.77, 12.246], [8.212, 4.478, 7.311], [0.19, 10.109, 11.61], [4.796, 1.503, 5.488], [9.328, 4.028, 11.08], [2.027, 4.667, 6.557], [2.769, 6.81, 10.116], [9.103, 10.165, 12.038], [5.152, 2.069, 9.724], [0.05, 9.358, 8.858], [5.381, 3.67, 9.533], [3.829, 0.291, 12.288], [6.412, 10.146, 11.887], [3.179, 5.22, 12.618], [6.69, 4.342, 6.768], [7.545, 0.778, 5.144], [4.416, 7.71, 5.873], [2.776, 3.269, 6.148], [7.763, 0.322, 11.322], [5.593, 3.934, 7.91], [2.401, 5.958, 5.589], [9.656, 5.201, 7.419], [9.346, 6.672, 6.808], [7.798, 1.925, 11.602], [8.824, 0.057, 5.872], [2.939, 4.192, 11.4], [1.342, 7.443, 10.699], [0.8, 8.069, 9.366], [1.202, 10.078, 5.965], [2.55, 5.073, 8.045], [4.798, 6.534, 8.189], [0.341, 6.292, 11.202], [4.085, 4.355, 10.224], [6.364, 1.635, 5.901], [6.708, 4.072, 10.389], [6.475, 1.238, 7.483], [8.05, 3.172, 10.589], [3.366, 1.736, 6.254], [7.773, 1.135, 8.466], [0.888, 9.844, 7.555], [4.273, 8.114, 13.628], [8.456, 7.984, 7.133], [6.737, 3.186, 5.656], [3.043, 2.744, 12.177], [7.639, 0.108, 9.705], [1.851, 8.677, 5.372], [5.441, 3.375, 19.257], [5.478, 2.256, 22.984], [10.234, 4.492, 15.808], [9.086, 3.164, 19.392], [2.099, 8.658, 19.212], [3.727, 1.108, 23.408], [10.676, 4.691, 19.663], [1.635, 6.823, 18.602], [3.725, 10.174, 21.881], [7.23, 10.172, 21.879], [8.18, 3.068, 14.25], [5.478, 3.509, 21.402], [4.702, 9.376, 14.506], [7.23, 8.799, 23.349], [10.728, 8.798, 23.36], [8.989, 8.761, 21.398], [3.655, 2.123, 19.539], [3.726, 6.36, 23.41], [7.289, 9.996, 19.671], [5.478, 0.784, 21.594], [10.725, 4.918, 21.885], [8.977, 6.037, 21.59], [7.229, 1.107, 23.407], [3.792, 9.935, 19.788], [8.908, 8.682, 19.244], [5.477, 7.507, 22.981], [3.468, 5.805, 18.033], [1.97, 8.761, 21.398], [8.98, 3.511, 21.401], [8.91, 4.456, 17.762], [5.402, 5.004, 17.976], [7.191, 2.184, 19.491], [1.977, 0.788, 21.592], [3.724, 4.92, 21.888], [5.476, 6.034, 21.595], [1.886, 3.167, 19.311], [7.249, 4.678, 19.736], [7.229, 3.549, 23.356], [3.956, 7.449, 19.1], [8.98, 0.788, 21.589], [7.147, 7.407, 19.481], [10.731, 9.411, 19.659], [1.976, 3.51, 21.405], [3.723, 8.8, 23.349], [7.227, 6.359, 23.408], [8.98, 2.254, 22.983], [7.227, 4.921, 21.884], [7.291, 5.915, 18.08], [5.479, 8.759, 21.398], [5.38, 1.997, 17.707], [5.962, 7.587, 17.251], [7.112, 0.866, 17.977], [1.912, 4.444, 17.662], [10.771, 2.116, 19.597], [1.722, 3.891, 14.424], [8.979, 7.507, 22.98], [7.632, 1.149, 15.806], [10.723, 3.547, 23.359], [9.089, 10.29, 15.653], [3.773, 0.658, 18.121], [1.974, 7.508, 22.982], [3.617, 4.646, 19.725], [10.724, 6.355, 23.41], [10.728, 10.169, 21.883], [10.727, 1.104, 23.41], [1.975, 6.035, 21.594], [5.552, 8.621, 19.22], [0.825, 7.071, 16.221], [9.24, 6.996, 18.211], [10.702, 5.672, 17.695], [3.727, 3.549, 23.36], [1.977, 2.254, 22.987], [6.553, 7.586, 15.483], [10.454, 9.27, 14.519], [4.252, 0.347, 14.261], [7.726, 8.945, 15.021], [2.76, 0.818, 14.749], [8.978, 1.959, 17.688], [5.466, 4.261, 14.012], [7.021, 3.517, 16.45], [8.71, 9.775, 17.499], [3.654, 4.692, 14.5], [1.924, 2.196, 15.569], [2.727, 7.726, 13.904], [2.174, 1.874, 17.392], [8.93, 3.097, 16.119], [0.932, 7.67, 14.53], [5.302, 6.948, 14.128], [10.744, 6.148, 13.781], [2.463, 9.695, 17.619], [7.619, 6.192, 15.899], [10.99, 4.83, 14.52], [6.39, 2.804, 14.792], [3.55, 5.865, 15.915], [10.434, 1.719, 15.492], [5.499, 10.045, 17.777], [5.386, 1.382, 14.235]]}, "run_times": ["melt and quench of 2 cells with the learned potential PET-MAD, 64 runs (169 atoms): 2,091 to 5,476 s each on 4 vCPUs (AMD EPYC, Intel Xeon).", "r²SCAN relaxation, 128 runs (169 atoms): 141 to 1,250 s each on 16 vCPUs (AMD EPYC, Intel Xeon).", "HSE06 single point, 4 runs (169 atoms): 439 to 1,078 s each on 16 vCPUs (AMD EPYC, Intel Xeon)."]}